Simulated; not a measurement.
{"formula": "C2H18MnN2O12S2", "space_group": "P-1", "property": "relaxed structure and formation energy", "method": {"name": "r²SCAN+U+rVV10 (U = 1.7 eV on Mn)", "program": "dft", "known_error": "On molecular and organic crystals with hydrogen in our tests, none with a Hubbard U, it put 14 formation energies 0.1 eV per atom below their measured enthalpies, and made volumes 5% too small, on average. Its competing phases and elements may have used any of our builds. Put on one zero, their energies agreed within 0.13 meV per atom in nine of ten, but about one magnetic run in fifty ended in another state."}, "notes": ["The hull is built from a list of measured and predicted phases of these elements, in the same method. Most of those were relaxed by a learned potential and then loosely by DFT, which in a few left the potential's cell as it was.", "The energies of the metals with a U, and of O₂, F₂ and Cl₂, each have a shift that is fitted to measured formation enthalpies.", "The formation energy leaves out zero-point energy, which matters with so much hydrogen, and in our tests those of compounds rich in N–H bonds lay 0.06 to 0.19 eV per atom below their measured enthalpies.", "An organic compound can lie far above the hull and still keep, since its bonds change only over high barriers.", "The groups are judged by their atoms' distances, and leave out bonds to metals.", "A label such as H1 counts that element's sites, in the structure's order.", "Our list of phases has no other structure of this formula, so none was compared.", "In our tests on oxides of divalent Mn or Ni, the gap in r²SCAN with a U was mostly too narrow, by up to 1.8 eV.", "r²SCAN+U+rVV10 can choose the wrong magnetic order, or give one to a crystal that really has none."], "caution": "Some of these results are doubtful; see the notes after them.", "values": {"formation_energy_eV_per_atom": -1.021, "energy_above_hull_meV_per_atom": 47, "band_gap_eV": 4.7, "gap_is_direct": false, "least_direct_gap_eV": 4.74, "density_g_per_cm3": 2.01, "volume_Å3_per_atom": 8.5, "magnetic_order": "ferromagnetic", "kind_of_order_is_decided_in_this_method": false, "net_moment_μB_per_formula_unit": 5.0, "covalent_groups_of_non_metals_per_formula_unit": {"C2H10N2": 1, "H2O": 4, "SO4": 2}, "dimensions_of_bonding": 0, "is_polar": false, "nearest_neighbours_Å": {"H–O": 0.98, "N–H": 1.03, "H–C": 1.09, "S–O": 1.48, "Mn–O": 2.17}, "neighbours": {"N": "3 H (1 at 1.03 and 2 at 1.04 Å) and 1 C at 1.48 Å", "H1, H2 and H7": "1 O at 0.98 to 0.99 Å, facing 1 O at 1.70 to 1.73 Å (O–H···O 167 to 176°)", "H3 and H8": "1 N at 1.03 to 1.04 Å, facing 1 O at 1.81 to 1.93 Å (N–H···O 148 to 167°)", "H4": "1 O at 0.98 Å, facing 1 O at 1.83 Å (O–H···O 160°)", "H5": "1 N at 1.04 Å, facing 1 O at 1.73 Å (N–H···O 175°)", "H6 and H9": "1 C at 1.09 Å", "Mn": "6 O (2 at 2.17 and 4 at 2.18 Å) [MnO₆ octahedron, angles 85 to 95°]", "C": "2 H at 1.09 Å (109° apart), 1 N at 1.48 Å and 1 C at 1.52 Å (N–C–C 109°)", "S": "4 O (3 at 1.48 and 1 at 1.50 Å)", "O1, O5 and O6": "1 S at 1.48 Å", "O2 and O4": "2 H at 0.98 to 0.99 Å (104 to 106° apart) and 1 Mn at 2.18 Å", "O3": "1 S at 1.50 Å and 1 Mn at 2.17 Å (S–O–Mn 137°)"}, "lowest_mixture_of_other_formulas": [{"formula": "H2O", "space_group": "R-3", "share_of_atoms": 0.357, "formation_energy_eV_per_atom": -1.085, "structure_is_from": "the Materials Project"}, {"formula": "NH4HCO3", "space_group": "Pccn", "share_of_atoms": 0.324, "formation_energy_eV_per_atom": -0.981, "structure_is_from": "the Materials Project"}, {"formula": "(NH4)2SO4", "space_group": "Pna2_1", "share_of_atoms": 0.162, "formation_energy_eV_per_atom": -0.934, "structure_is_from": "the Materials Project"}, {"formula": "MnCO3", "space_group": "R-3c", "share_of_atoms": 0.108, "formation_energy_eV_per_atom": -1.842, "structure_is_from": "the Materials Project"}, {"formula": "S", "share_of_atoms": 0.038}, {"formula": "MnS", "space_group": "Fm-3m", "share_of_atoms": 0.011, "formation_energy_eV_per_atom": -1.107, "structure_is_from": "the Materials Project"}], "energy_above_that_mixture_meV_per_atom": 47}, "structure": {"cell": {"a": 6.812, "b": 7.032, "c": 7.256, "alpha": 75.01, "beta": 70.68, "gamma": 78.77}, "sites": [["N", "2i", 0.3185, 0.4953, 0.7588], ["H", "2i", 0.0421, 0.7441, 0.3564], ["H", "2i", 0.1667, 0.6167, 0.1968], ["H", "2i", 0.1969, 0.594, 0.7205], ["H", "2i", 0.254, 0.9602, 0.616], ["H", "2i", 0.257, 0.38, 0.8739], ["H", "2i", 0.3642, 0.3352, 0.5391], ["H", "2i", 0.4111, 0.9452, 0.734], ["H", "2i", 0.4037, 0.5663, 0.8083], ["H", "2i", 0.4185, 0.6894, 0.3705], ["Mn", "1a", 0, 0, 0], ["C", "2i", 0.4568, 0.4153, 0.5839], ["S", "2i", 0.2075, 0.2195, 0.2513], ["O", "2i", 0.0006, 0.7376, 0.607], ["O", "2i", 0.0687, 0.7373, 0.2166], ["O", "2i", 0.1779, 0.1823, 0.0689], ["O", "2i", 0.2659, 0.9261, 0.7519], ["O", "2i", 0.3261, 0.3931, 0.1866], ["O", "2i", 0.3258, 0.0439, 0.3449]], "relaxed_in": "r²SCAN+U+rVV10 (U = 1.7 eV on Mn)", "before_relaxation": {"source": "a measured one from the Crystallography Open Database", "space_group": "P-1", "cell": {"a": 6.85, "b": 7.188, "c": 7.304, "alpha": 74.39, "beta": 72.02, "gamma": 78.79}, "sites": [["N", "2i", 0.3315, 0.4954, 0.7573], ["H", "2i", 0.053, 0.747, 0.322], ["H", "2i", 0.146, 0.635, 0.2], ["H", "2i", 0.237, 0.589, 0.733], ["H", "2i", 0.263, 0.966, 0.647], ["H", "2i", 0.272, 0.404, 0.846], ["H", "2i", 0.355, 0.368, 0.538], ["H", "2i", 0.367, 0.944, 0.752], ["H", "2i", 0.415, 0.554, 0.795], ["H", "2i", 0.446, 0.697, 0.374], ["Mn", "1a", 0, 0, 0], ["C", "2i", 0.4509, 0.4184, 0.5815], ["S", "2i", 0.1978, 0.2266, 0.2496], ["O", "2i", 0.0039, 0.7317, 0.6129], ["O", "2i", 0.0862, 0.7509, 0.2147], ["O", "2i", 0.1639, 0.1906, 0.071], ["O", "2i", 0.2657, 0.9359, 0.7571], ["O", "2i", 0.3129, 0.3974, 0.1826], ["O", "2i", 0.3172, 0.0568, 0.3436]]}}, "measured": ["Measured at an unlisted temperature: a = 6.850 Å, b = 7.188 Å, c = 7.304 Å, α = 74.39°, β = 72.02° and γ = 78.79° (Chaabouni et al., Acta Crystallographica C, 1996; COD 2004599). The relaxed volume is 3.8% smaller. In the measured cell, the relaxed fractional coordinates put every atom but H within 0.17 Å of its measured place, and every H within 0.31 Å. A measured place of H is often rough, above all where it was found with X-rays, which hardly see H and put it too near the atom that it is bonded to."], "notes_on_the_results": {"notes": ["DFT reaches this structure both by itself and after a learned potential has taken the relaxation's first steps. No distortion of lower symmetry was looked for, except any that an order of spins or orbitals brings, so the crystal may be unstable against one.", "Another state ties with parallel spins, which are shown by convention.", "The lowest orders that were compared lie within 1 meV per magnetic atom of each other, so in this method the crystal would order only below about 10 K, if at all, unless other pairs of spins couple more strongly.", "Through its 6 O, Mn shares corners with 2 S. Through its 4 O, S shares a corner with 1 Mn. That count leaves out N and C.", "The strongest bonds, judged by their lengths, form separate MnH₈S₂O₁₂ and C₂H₁₀N₂ groups, and the shortest contact between those is H–O at 1.70 Å. That joins two of one kind of part, and not parts of different kinds. Between atoms other than H it is O–O at 2.67 Å.", "The formation energy is relative to N₂ molecules, H₂ molecules, Mn's fitted energy, graphite, orthorhombic S₈ and O₂'s fitted energy.", "The magnetic order is undecided, since the lowest states are too close to rank with confidence.", "The gap depends on the order: in r²SCAN+U+rVV10 and on the same k-points, another state, with opposed spins and no net moment, has a gap that is 0.09 eV wider.", "Occupations of the d shells' natural orbitals, out of 1 for each spin, with U = 1.7 eV on Mn: Mn, majority 1.00 × 3, 0.99 × 2 and minority 0.08 × 2, 0.02 × 2, 0.01.", "The band gap is indirect, from the zone-boundary point k = (0.5, 0, 0.5) to Γ. Both edges of the gap belong to the majority spin. The least direct gap within one spin lies at Γ. Here k is in the reciprocal axes of the conventional cell."]}, "run_times": {"relaxation_and_ground_state": ["The learned potential PET-OMat, first guess at the structure, which DFT may not use (37 atoms): 19 s on 4 vCPUs (AMD EPYC).", "r²SCAN+U+rVV10 single point, 15 runs (spin-polarised): from 8 s (37 atoms, 36 k-points, light settings) to 15 s (74 atoms, 18 k-points, light settings) on 16 vCPUs (AMD EPYC), summing to 2.8 min.", "r²SCAN+U+rVV10 relaxation, 5 runs (spin-polarised): from 26 s (37 atoms, 3×3×3 k-mesh, 9 steps) to 54 s (74 atoms, 90 k-points, 2 steps) on 16 vCPUs (AMD EPYC), summing to 3.0 min.", "r²SCAN+U+rVV10 single point with band energies, 2 runs (37 atoms, 180 k-points, spin-polarised): 35 s (bands at 44 k-points) and 54 s (bands at 146 k-points) on 16 vCPUs (AMD EPYC).", "Together these used 1.9 vCPU-hours."]}}